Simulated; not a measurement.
{"formula": "TaFeCo2", "space_group": "P4/mmm", "property": "Bader charges", "method": {"name": "r²SCAN, with Bader's analysis of the density", "program": "our DFT code", "known_error": "In our tests on over 100 crystals, our DFT code's and VASP's mean charges of an element differed by 0.01 e in the median, and by about 0.3 e at most, in perchlorates, where our DFT code's match a calculation with all the electrons."}, "notes": ["A Bader charge is not an oxidation state: in a salt it's usually smaller, and in an alloy it also counts how the atoms share the space.", "Our own script averages the atoms' charges, and gives any maximum of the density on a bond between two like atoms of a non-metal or metalloid to those atoms.", "Electrons between the atoms, as in an electride, count as an atom's unless the density has a maximum there.", "The values leave out spin–orbit coupling.", "The remaining notes are on the crystal's structure and ground state.", "r²SCAN puts the magnetic metals Cr, Fe and Co too low in energy beside many of their compounds, so one that has been made can seem unstable, most of all where that element is among its competing phases.", "r²SCAN can give a metal moments that are too large, or that the real one lacks, and can choose the wrong order."], "structure": {"cell": {"a": 3.741, "c": 3.484}, "sites": [["Ta", "1a", 0, 0, 0], ["Fe", "1c", 0.5, 0.5, 0], ["Co", "2e", 0, 0.5, 0.5]], "relaxed_in": "r²SCAN", "starting_structure": "a calculated one from the Alexandria database"}, "values": {"mean_charges_e": {"Ta": 1.18, "Fe": -0.05, "Co": -0.57}, "mean_basin_volumes_Å3": {"Ta": 12.7, "Fe": 11.5, "Co": 12.3}}, "ground_state": {"method": "r²SCAN", "program": "our DFT code", "energy_above_hull_meV_per_atom": 181, "magnetic_order": "ferromagnetic"}, "run_times": {"this_property": ["Our DFT code, r²SCAN single point with Bader charges (4 atoms, 4,312 k-points, spin-polarised): 78 s on 4 vCPUs (AMD EPYC)."]}}